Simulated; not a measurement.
{"formula": "LaYO2Br2", "space_group": "P4mm", "property": "band gap", "method": {"name": "HSE06, without phonons or spin–orbit coupling, but for the values that name the coupling", "program": "dft", "known_error": "In our tests on crystals other than halides to which it gave 4 to 6 eV, HSE06 missed 14 measured band gaps by 0.4 eV on average, nearly always too narrow, and 28 edges of absorption by as much, either way."}, "notes": ["The change that spin–orbit coupling makes to the gap is from HSE06 made self-consistent with it."], "structure": {"cell": {"a": 3.977, "c": 7.861}, "sites": [["La", "1a", 0, 0, 0], ["Y", "1b", 0.5, 0.5, 0.297], ["O", "2c", 0.5, 0, 0.1625], ["Br", "1a", 0, 0, 0.5016], ["Br", "1b", 0.5, 0.5, 0.8022]], "relaxed_in": "r²SCAN+rVV10", "starting_structure": "a calculated one from the Open Quantum Materials Database"}, "values": {"band_gap_eV": 5.35, "gap_type": "direct", "valence_top_at": "Γ", "conduction_bottom_at": "Γ", "least_direct_gap_eV": 5.35, "band_gap_with_spin_orbit_eV": 5.21, "least_direct_gap_with_spin_orbit_eV": 5.21}, "ground_state": {"method": "r²SCAN+rVV10", "program": "dft", "energy_above_hull_meV_per_atom": 28, "band_gap_eV": 4.35, "magnetic_order": "none"}, "run_times": {"this_property": ["HSE06 single point with band energies (6 atoms, 75 k-points, bands at 6 k-points): 11 s on 16 vCPUs (Intel Xeon).", "r²SCAN+SOC single point with band energies (6 atoms, 75 k-points, with a search for the band edges over many further k-points): 4 s on 16 vCPUs (Intel Xeon).", "HSE06+SOC single point (6 atoms, 75 k-points): 44 s on 16 vCPUs (Intel Xeon).", "r²SCAN single point, 2 runs (6 atoms): 7 s (64 k-points) and 8 s (294 k-points) on 4 vCPUs (Intel Xeon).", "r²SCAN single point with band energies, 3 runs (6 atoms, 64 k-points): from 6 s (bands at 13 k-points) to 12 s (bands at 70 k-points) on 4 vCPUs (Intel Xeon), summing to 25 s.", "Together these used 18 vCPU-minutes."]}}